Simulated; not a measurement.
{"formula": "Sr3In2Bi3", "space_group": "Cmcm", "property": "plasma frequency and Fermi velocity", "method": {"name": "r²SCAN+rVV10", "program": "The DFT code and BoltzTraP2 26.3.1", "known_error": "In our tests on 28 metals, its plasma frequencies missed the measured ones by 13% in the median and were mostly too high, most of all in the magnets Fe and FeSn, at 1.7 and 2.6 times the measured."}, "notes": ["BoltzTraP2 interpolated the bands from 1292 irreducible k-points. The sums over the Fermi surface are at 300 K, without spin–orbit coupling. The plasma frequency is Drude's, unscreened. All electrons are taken to have one mean free path λ, which isn't calculated. Correlations that make electrons heavier are left out."], "values": {"plasma_frequency_eV": 1.69, "rms_fermi_velocity_1e5_m_per_s": 4.05, "resistivity_times_mean_free_path_1e-16_ohm_m2": 75.2, "lowest_plasma_frequency_eV": 1.0, "highest_plasma_frequency_eV": 2.15, "resistivity_times_mean_free_path_along_best_axis_1e-16_ohm_m2": 46.9, "resistivity_times_mean_free_path_along_worst_axis_1e-16_ohm_m2": 163}, "structure": {"cell": {"a": 4.829, "b": 12.981, "c": 17.204}, "sites": [["Sr", "4c", 0, 0.1827, 0.25], ["Sr", "8f", 0, 0.4577, 0.1146], ["In", "8f", 0, 0.2673, 0.6131], ["Bi", "4c", 0, 0.915, 0.25], ["Bi", "8f", 0, 0.1209, 0.0288]], "relaxed_in": "r²SCAN+rVV10", "starting_structure": "a calculated one from the Alexandria database"}, "ground_state": {"method": "r²SCAN+rVV10", "program": "dft", "energy_above_hull_meV_per_atom": 123, "magnetic_order": "none"}, "notes_on_the_results": {"notes": ["The plasma frequency is 2.15 eV along a, 1.70 along b and 1.00 along c, with a root mean square of 1.69. On their own k-mesh, these sums have 0.22 states per eV and atom at the Fermi level.", "The resistivity times λ is 46.9 × 10⁻¹⁶ Ω m² along a, 80.4 along b and 163 along c, with a harmonic mean of 75.2."]}, "run_times": {"this_property": ["r²SCAN+rVV10 single point with band energies, 9 runs (16 atoms, 96 k-points): from 20 s (bands at 40 k-points) to 1.9 min (bands at 1,292 k-points) on 16 vCPUs, summing to 8.7 min.", "BoltzTraP2, band interpolation and Boltzmann transport, 5 runs (16 atoms, 5 bands): from 3 s (40 irreducible k-points) to 9 s (1,292 irreducible k-points) on 4 vCPUs (Intel Xeon), summing to 21 s.", "Together these used 2.3 vCPU-hours."]}}